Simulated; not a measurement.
{"formula": "La4Rh3Si", "space_group": "Pmm2", "property": "orbital make-up of the electronic states", "method": {"name": "r²SCAN, with Löwdin's projections of the states", "program": "our DFT code", "known_error": "In our tests on 61 crystals, our DFT code and VASP agreed within 0.05 eV on a centre and 1 point on a share nine times in ten, but another choice of orbitals often changes a share by 10 to 60% of itself, and typically moves a centre by 0.1 eV, or by 0.3 for an early metal's d and 0.7 for a metal's p."}, "notes": ["Our DFT code projects the states on free atoms' orbitals, made orthogonal by Löwdin's method, and our own script averages over energy, so counts and shares are approximate.", "A shell's centre is the mean energy of the middle 80% of its filled states, over all its element's atoms, and its marks are the means around their 10% and 90% points. Its count includes its share of the bonds, so a formally empty shell has one too.", "Energies are from the Fermi level, and states are counted down to −12 eV, or −17 for La 5d and Si 3p. A shell may have gaps between its marks, so its centre is a mean and needn't be a level. Weight in a distant band can pull a mark far out, and the centre too.", "Densities of states are of both spins, and are converged to about 5%, except beside narrow peaks and in dips. Those at the Fermi level are averaged over about 0.1 eV, so beside a steep edge they take in its tail.", "The rest of the states lies in shells that aren't named, such as most elements' outer s, or in no orbital, as between the atoms. Most metals' empty p shells aren't projected on, so their neighbours' counts and shares take in part of that weight.", "The d shell of La is wide enough to take in part of the neighbours' states, so its weight in the filled states and at the Fermi level can be too high.", "The f shell of La is empty in the free atom, so its count is mixed in from other states, and its weight in the filled states and at the Fermi level depends much on the projection."], "structure": {"cell": {"a": 4.209, "b": 4.292, "c": 10.804}, "sites": [["La", "1a", 0, 0, 0], ["La", "1b", 0, 0.5, 0.2905], ["La", "1c", 0.5, 0, 0.5059], ["La", "1d", 0.5, 0.5, 0.7787], ["Rh", "1a", 0, 0, 0.7397], ["Rh", "1b", 0, 0.5, 0.5524], ["Rh", "1c", 0.5, 0, 0.2075], ["Si", "1d", 0.5, 0.5, 0.0844]], "relaxed_in": "r²SCAN", "starting_structure": "a calculated one from the Alexandria database"}, "values": {"filled_shells": {"La 5d": {"electrons_per_atom": 2.1, "centre_eV": -2.08, "lower_mark_eV": -4.3, "upper_mark_eV": -0.4}, "La 4f": {"electrons_per_atom": 0.2, "centre_eV": -1.68, "lower_mark_eV": -3.1, "upper_mark_eV": -0.3}, "Rh 4d": {"electrons_per_atom": 8.4, "centre_eV": -2.3, "lower_mark_eV": -3.2, "upper_mark_eV": -1.2}, "Si 3p": {"electrons_per_atom": 2.9, "centre_eV": -2.23, "lower_mark_eV": -4.3, "upper_mark_eV": -0.4}}, "states_at_the_fermi_level_per_eV_per_atom": 0.56, "mean_states_per_eV_per_atom_in_ranges_from_the_fermi_level": {"−1.5 to 0 eV": 0.81, "−0.3 to 0 eV": 0.63, "0 to 0.3 eV": 0.53, "0 to 1.5 eV": 0.87}, "shares_at_the_fermi_level_percent": {"La 5d": 46, "Rh 4d": 16, "Si 3p": 13, "La 4f": 6, "the rest": 19}, "states_at_the_fermi_level_per_eV_per_atom_of_its_element": {"La 5d": 0.52, "La 4f": 0.062, "Rh 4d": 0.24, "Si 3p": 0.6}}, "ground_state": {"method": "r²SCAN", "program": "our DFT code", "energy_above_hull_meV_per_atom": 58, "magnetic_order": "none"}, "notes_on_the_results": {"notes": ["Within 1.5 eV of the Fermi level the density of states, per eV and atom and averaged over about 0.1 eV, is highest (1.55) at the lower end of that range. Within 1.5 eV of the Fermi level it is lowest (0.50) at +0.15 eV."]}, "run_times": {"this_property": ["Our DFT code, r²SCAN single point with density of states (8 atoms, 288 k-points, 1,440-point k-mesh for the density of states): 49 s on 16 vCPUs (AMD EPYC)."]}}